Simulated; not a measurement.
{"formula": "Nb2AlC", "space_group": "P6_3/mmc", "property": "sound speeds, the Debye temperature, and rough estimates of the thermal conductivity", "method": {"name": "Christoffel's equation for sound, starting from the crystal as relaxed in RPBE", "program": "dft", "run_in": "RPBE", "by_quantity": ["Debye temperature, longitudinal speed of sound, transverse speed of sound: RPBE, from the elastic constants"], "in_general": "The elastic constants, from strained cells in the ground state's own method, give the speeds and the Debye temperature. Cahill's model gives the conductivity of a glass, and Slack's formula a rough one for the crystal, with no scattering calculated and the anharmonicity guessed from Poisson's ratio. In our test on 51 measured crystals, with r²SCAN's elastic constants, Slack's was typically off by a factor of 2.6, either way. The ground state's own program gives the stresses. Our own scripts fit the elastic constants to them, and apply the published formulas."}, "values": {"longitudinal_sound_speed_of_a_polycrystal_in_km/s": 7.11, "shear_sound_speed_of_a_polycrystal_in_km/s": 4.23, "Debye_mean_of_the_sound_speeds_in_km/s": 4.68, "highest_sound_speed_in_any_direction_in_km/s": 7.33, "lowest_sound_speed_in_any_direction_in_km/s": 3.81, "acoustic_impedance_of_a_polycrystal_in_MRayl": 44.6, "Debye_temperature_from_the_elastic_constants_in_K": 566, "least_lattice_thermal_conductivity_at_300_K_by_Cahill's_model_in_W/(m_K)": 1.17, "lattice_thermal_conductivity_at_300_K_by_Slack's_formula_in_W/(m_K)": null}, "structure": {"cell": {"a": 3.133, "c": 14.018}, "sites": [["Nb", "4f", "1/3", "2/3", 0.5886], ["Al", "2c", "1/3", "2/3", 0.25], ["C", "2a", 0, 0, 0]], "relaxed_in": "RPBE", "starting_structure": "a calculated one from the Materials Project"}, "notes_on_the_results": {"notes": ["Sound, from the elastic constants by the DFT code's RPBE: in a polycrystal 7.11 km/s lengthwise and 4.23 in shear, from a bulk modulus of 167 GPa, a shear modulus of 112 GPa and a density of 6.26 g/cm³. Its acoustic impedance is 44.6 MRayl.", "The three waves' speeds in km/s are 6.95, 4.62 and 4.16 along a; 6.72, 4.62 and 4.62 along c. Over all directions they range from 3.81 to 7.33.", "Debye temperature: 566 K, from a mean speed of 4.68 km/s, which is over the single crystal's directions and weights the slowest waves most.", "Cahill's model gives 1.17 W/(m K) at 300 K for the conductivity that its lattice would have as a glass, which is roughly the least that it could have.", "In RPBE it is a metal, whose electrons carry and scatter heat, so Slack's estimate is left out."]}, "run_times": {"this_calculation": ["RPBE relaxation in a fixed cell for the elastic constants, 4 runs (8 atoms, 2,420 k-points): from 5 s (3 steps) to 58 s (4 steps) on 16 vCPUs, summing to 1.9 min."]}}